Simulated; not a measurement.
{"formula": "C16H11BrI2Te", "space_group": "P-1", "property": "relaxed structure and formation energy", "method": {"name": "r²SCAN+rVV10", "program": "dft", "known_error": "On molecular and organic crystals with hydrogen in our tests, none with a Hubbard U, it put 14 formation energies 0.1 eV per atom below their measured enthalpies, and made volumes 5% too small, on average. Its competing phases and elements may have used any of our builds. Put on one zero, their energies agreed within 0.13 meV per atom in nine of ten, but about one magnetic run in fifty ended in another state."}, "notes": ["The values with spin–orbit coupling rest on a further run, with no atom moved. All the others leave it out.", "The hull is built from a list of measured and predicted phases of these elements, in the same method. Most of those were relaxed by a learned potential and then loosely by DFT, which in a few left the potential's cell as it was.", "The formation energy leaves out zero-point energy, which matters with so much hydrogen.", "The cohesive energy is relative to free atoms, and not to free molecules.", "An organic compound can lie far above the hull and still keep, since its bonds change only over high barriers.", "The groups are judged by their atoms' distances, and leave out bonds to metals.", "A label such as C1 counts that element's sites, in the structure's order.", "Our list of phases has no other structure of this formula, so none was compared.", "In a crystal of molecules, the gap in r²SCAN+rVV10 was typically 35 to 45% narrower than by G₀W₀ in our tests."], "values": {"formation_energy_eV_per_atom": 0.056, "energy_above_hull_meV_per_atom": 197, "cohesive_energy_eV_per_atom": 4.97, "band_gap_eV": 2.03, "gap_is_direct": false, "least_direct_gap_eV": 2.13, "density_g_per_cm3": 2.61, "volume_Å3_per_atom": 13.66, "magnetic_order": "none", "formation_energy_with_spin_orbit_eV_per_atom": 0.058, "band_gap_with_spin_orbit_eV": 1.93, "least_direct_gap_with_spin_orbit_eV": 2.03, "covalent_groups_of_non_metals_per_formula_unit": {"C16H11BrI2Te": 1}, "dimensions_of_bonding": 0, "is_polar": false, "nearest_neighbours_Å": {"C–H": 1.08, "C–C": 1.37, "C–Br": 1.91, "C–Te": 2.14, "Te–I": 2.93}, "neighbours": {"C1, C2, C3, C4, C5, C6, C8, C9, C11, C13 and C15": "1 H at 1.08 to 1.09 Å and 2 C at 1.37 to 1.41 Å (C–C–C 119 to 121°)", "C7 and C14": "3 C at 1.41 to 1.44 Å", "C10 and C12": "2 C at 1.37 to 1.43 Å (121° apart) and 1 Te at 2.14 to 2.15 Å", "C16": "2 C at 1.37 and 1.42 Å (123° apart) and 1 Br at 1.91 Å", "H1, H2, H3, H4, H5, H6, H7, H8, H9, H10 and H11": "1 C at 1.08 to 1.09 Å", "Te": "2 C at 2.14 and 2.15 Å (99° apart) and 2 I at 2.93 and 2.96 Å", "I1": "1 Te at 2.93 Å and 1 I at 3.48 Å (Te–I–I 162°)", "I2": "1 Te at 2.96 Å", "Br": "1 C at 1.91 Å"}, "lowest_mixture_of_other_formulas": [{"formula": "CH4", "space_group": "I-43m", "share_of_atoms": 0.444, "formation_energy_eV_per_atom": -0.258, "structure_is_from": "the Materials Project"}, {"formula": "C", "share_of_atoms": 0.427}, {"formula": "TeI4", "space_group": "Pnma", "share_of_atoms": 0.081, "formation_energy_eV_per_atom": -0.13, "structure_is_from": "the Materials Project"}, {"formula": "TeBr4", "space_group": "C2/c", "share_of_atoms": 0.035, "formation_energy_eV_per_atom": -0.4, "structure_is_from": "the Materials Project"}, {"formula": "Te2Br", "space_group": "Pnma", "share_of_atoms": 0.014, "formation_energy_eV_per_atom": -0.183, "structure_is_from": "the Materials Project"}], "energy_above_that_mixture_meV_per_atom": 197}, "structure": {"cell": {"a": 8.219, "b": 9.623, "c": 11.448, "alpha": 105.81, "beta": 90.12, "gamma": 102.99}, "sites": [["C", "2i", 0.0029, 0.4327, 0.3368], ["C", "2i", 0.0769, 0.3382, 0.3801], ["C", "2i", 0.1006, 0.561, 0.3166], ["C", "2i", 0.1429, 0.8019, 0.957], ["C", "2i", 0.1495, 0.672, 0.9818], ["C", "2i", 0.2362, 0.0709, 0.9967], ["C", "2i", 0.242, 0.9395, 0.0274], ["C", "2i", 0.2494, 0.3721, 0.4037], ["C", "2i", 0.2472, 0.6755, 0.0841], ["C", "2i", 0.2734, 0.593, 0.3389], ["C", "2i", 0.3353, 0.2052, 0.0603], ["C", "2i", 0.3401, 0.8077, 0.1578], ["C", "2i", 0.3485, 0.4997, 0.3833], ["C", "2i", 0.3501, 0.9443, 0.1286], ["C", "2i", 0.4483, 0.2119, 0.1546], ["C", "2i", 0.4548, 0.0857, 0.1862], ["H", "2i", 0.0007, 0.2387, 0.3968], ["H", "2i", 0.041, 0.6358, 0.286], ["H", "2i", 0.0628, 0.8017, 0.8815], ["H", "2i", 0.0774, 0.5664, 0.925], ["H", "2i", 0.1318, 0.5915, 0.6802], ["H", "2i", 0.1531, 0.0628, 0.92], ["H", "2i", 0.2454, 0.5723, 0.1055], ["H", "2i", 0.3067, 0.2979, 0.4371], ["H", "2i", 0.3324, 0.3057, 0.0358], ["H", "2i", 0.4833, 0.5241, 0.3996], ["H", "2i", 0.4674, 0.6831, 0.7993], ["Te", "2i", 0.4336, 0.7983, 0.3301], ["I", "2i", 0.1792, 0.9578, 0.4324], ["I", "2i", 0.3117, 0.3568, 0.7876], ["Br", "2i", 0.3747, 0.8894, 0.6913]], "relaxed_in": "r²SCAN+rVV10", "before_relaxation": {"source": "a measured one from the Crystallography Open Database", "space_group": "P-1", "cell": {"a": 8.221, "b": 9.639, "c": 11.613, "alpha": 105.27, "beta": 90.45, "gamma": 102.94}, "sites": [["C", "2i", 0.0013, 0.4357, 0.3373], ["C", "2i", 0.0737, 0.3412, 0.3807], ["C", "2i", 0.099, 0.5643, 0.3186], ["C", "2i", 0.1483, 0.801, 0.9594], ["C", "2i", 0.1561, 0.6724, 0.985], ["C", "2i", 0.2385, 0.069, 0.9964], ["C", "2i", 0.2449, 0.9395, 0.0292], ["C", "2i", 0.2475, 0.3728, 0.4025], ["C", "2i", 0.2511, 0.6773, 0.0878], ["C", "2i", 0.2723, 0.5952, 0.3407], ["C", "2i", 0.3368, 0.2021, 0.0577], ["C", "2i", 0.3393, 0.8086, 0.1604], ["C", "2i", 0.3464, 0.5017, 0.3847], ["C", "2i", 0.3486, 0.946, 0.1301], ["C", "2i", 0.4459, 0.2108, 0.1527], ["C", "2i", 0.4516, 0.0877, 0.187], ["H", "2i", 0.0054, 0.2551, 0.3956], ["H", "2i", 0.0485, 0.6305, 0.2913], ["H", "2i", 0.0768, 0.7979, 0.8936], ["H", "2i", 0.0977, 0.5801, 0.9338], ["H", "2i", 0.1164, 0.5878, 0.68], ["H", "2i", 0.1649, 0.0634, 0.931], ["H", "2i", 0.2539, 0.5878, 0.1068], ["H", "2i", 0.2979, 0.3064, 0.4296], ["H", "2i", 0.3309, 0.289, 0.0356], ["H", "2i", 0.464, 0.5257, 0.4025], ["H", "2i", 0.4831, 0.6966, 0.8061], ["Te", "2i", 0.4316, 0.7995, 0.3314], ["I", "2i", 0.1823, 0.9574, 0.432], ["I", "2i", 0.3169, 0.3536, 0.7837], ["Br", "2i", 0.3791, 0.8861, 0.6903]]}}, "measured": ["Measured at 125 K: a = 8.221 Å, b = 9.639 Å, c = 11.613 Å, α = 105.27°, β = 90.45° and γ = 102.94° (Inorganic Chemistry, 2010; COD 4316306). The relaxed volume is 1.9% smaller. In the measured cell, the relaxed fractional coordinates put every atom but H within 0.07 Å of its measured place, and every H within 0.20 Å. A measured place of H is often rough, above all where it was found with X-rays, which hardly see H and put it too near the atom that it is bonded to."], "notes_on_the_results": {"notes": ["DFT reaches this structure both by itself and after a learned potential has taken the relaxation's first steps. No distortion of lower symmetry was looked for, except any that an order of spins or orbitals brings, so the crystal may be unstable against one.", "The strongest bonds, judged by their lengths, form separate C₁₆H₁₁TeI₂Br groups, and the shortest contact between those is H–H at 2.49 Å. Between atoms other than H it is C–C at 3.46 Å.", "The formation energy is relative to graphite, H₂ molecules, trigonal Te, solid I₂ and solid Br₂.", "No moments survive from a start with parallel spins.", "The band gap is indirect, from a point near k = (0.33, 0, 0.33) to the zone-boundary point k = (0, 0, 0.5). At their nearest, the two edges' k-points lie 0.27 Å⁻¹ apart. The least direct gap lies at a point near k = (0.24, 0.17, −0.56). Here k is in the reciprocal axes of the conventional cell."]}, "run_times": {"relaxation_and_ground_state": ["The learned potential PET-MAD, first guess at the structure, which DFT may not use (62 atoms): 62 s on 4 vCPUs (AMD EPYC).", "r²SCAN+rVV10 single point, 3 runs (62 atoms): from 11 s (8 k-points) to 52 s (12 k-points, spin-polarised) on 16 vCPUs (Intel Xeon), summing to 93 s.", "r²SCAN+rVV10 relaxation, 5 runs (62 atoms): from 28 s (12 k-points, 2 steps) to 56 s (60 k-points, 2 steps) on 16 vCPUs (Intel Xeon), summing to 3.4 min.", "r²SCAN+rVV10 single point with band energies, 3 runs (62 atoms, 12 k-points): from 49 s (bands at 15 k-points) to 1.9 min (bands at 61 k-points) on 16 vCPUs (Intel Xeon), summing to 3.7 min.", "r²SCAN+rVV10+SOC single point with band energies (62 atoms, 8 k-points, bands at 16 k-points): 45 s on 16 vCPUs (Intel Xeon).", "Together these used 2.6 vCPU-hours."]}}